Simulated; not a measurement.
{"formula": "AgZr2TeO8", "space_group": "C2/m", "property": "refractive index and optical absorption", "method": {"name": "r²SCAN by independent particles, moved to HSE06's gap, without excitons, local fields, phonons or spin–orbit coupling", "program": "dft", "known_error": "We have no test on magnets, and in our tests on 54 other crystals with direct gaps over 1.2 eV, it missed the refractive index measured below the gap by 3% on average."}, "notes": ["The onsets share the error of HSE06's gap. We have no test on such magnets, and in our tests on 44 magnetic insulators of 3d metals HSE06 missed the measured gap by 0.7 eV on average.", "The remaining notes are on the crystal's structure and ground state.", "r²SCAN can choose the wrong magnetic order, or give one to a crystal that really has none."], "caution": "Some of these results are doubtful; see the notes after them.", "structure": {"cell": {"a": 6.75, "b": 6.682, "c": 6.663, "beta": 91.51}, "sites": [["Ag", "2a", 0, 0, 0], ["Zr", "4i", 0.4961, 0, 0.2448], ["Te", "2c", 0, 0, 0.5], ["O", "4g", 0, 0.3131, 0], ["O", "4h", 0, 0.2904, 0.5], ["O", "4i", 0.1881, 0, 0.2861], ["O", "4i", 0.2029, 0, 0.7029]], "relaxed_in": "r²SCAN", "starting_structure": "a calculated one from the Alexandria database"}, "values": {"refractive_index_at_long_wavelengths": 2.28, "electronic_permittivity": 5.22, "refractive_index_at_589_nm": 3.03, "refractive_index_at_589_nm_by_polarisation": {"at 15° from a": 2.11, "at 17° from c": 2.42, "along b": 4.15}, "birefringence_at_long_wavelengths": 0.553, "birefringence_at_589_nm": 2.044, "abbe_number": null, "onset_of_direct_absorption_at_1_per_μm_eV": 2.25, "onset_above_band_gap_eV": 0.17, "onset_of_direct_absorption_at_10_per_μm_eV": 2.27, "direct_absorption_at_589_nm_per_μm": 0, "efficiency_of_an_ideal_solar_cell_0.5_μm_thick_by_direct_absorption_percent": 15.7}, "ground_state": {"method": "r²SCAN", "program": "dft", "energy_above_hull_meV_per_atom": 38, "magnetic_order": "antiferromagnetic"}, "notes_on_the_results": {"notes": ["Every transition is moved up by 1.40 eV, which makes the least direct gap 2.25 eV, as in HSE06. The band gap in HSE06 is 2.09 eV, and without phonons nothing is absorbed between the two.", "The transition across r²SCAN's least direct gap is weak: its Kane energy 2|p|²/m is 0.22 eV, as a mean over polarisations. No transition at that point up to 3.0 eV higher has a mean Kane energy of 1 eV. But absorption is strong just above that gap, so the transition across the least direct gap doesn't describe the edge.", "The polarisations' onsets lie close together: their spread, from where one reaches 1 per μm to where all do, is 0.08 eV.", "Up to 9 eV, the mean ε₂, smoothed, has peaks of 11 at 2.4 eV, 1.1 at 3.8 eV, 1.7 at 4.7 eV and 5.0 at 7.5 eV.", "The mean index doesn't rise from 656 nm to 486, where it is 2.66 and 0.73, so it has no Abbe number.", "Sunlight (AM1.5G) offers 12.7 mA/cm² above the band gap of 2.09 eV, of which a film 500 nm thick on a mirror, with no reflection at its front, absorbs 9.6 by direct transitions. With only the radiative loss of a perfect absorber with that gap, a film's efficiency would be 15.7%. That is as uncertain as the absorption near the edge.", "The shift exceeds the gap that it corrects, so the strength of the absorption near the edge is uncertain. Where that absorption is strong, the index is uncertain too, even at long wavelengths. In a magnet one shift for all transitions is crude, and those within an ion's own shell, which colour many such crystals, are missing. If p, d or f levels of Te form a band edge, spin–orbit coupling mixes them, which can brighten a weak or forbidden transition, though not one that parity forbids.", "The remaining notes are on the crystal's structure and ground state.", "Without a U, the gap in r²SCAN of a compound with moments on an open d shell can be several times too narrow."]}, "run_times": {"this_property": ["HSE06 single point with band energies (24 atoms, 30 k-points, bands at 12 k-points, spin-polarised): 99 s on 16 vCPUs (AMD EPYC).", "r²SCAN single point with independent-particle optics, 2 runs (24 atoms, 128 k-points, spin-polarised): 46 s (1 k-point for the optics, 51 empty bands) and 41 min (87 empty bands) on 16 vCPUs (AMD EPYC).", "Together these used 12 vCPU-hours."]}}